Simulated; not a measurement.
{"formula": "CsCuHfTeSe2", "space_group": "P2_1/m", "property": "Bader charges", "method": {"name": "r²SCAN+rVV10, with Bader's analysis of the density", "program": "our DFT code", "known_error": "In our tests on over 100 crystals, our DFT code's and VASP's mean charges of an element differed by 0.01 e in the median, and by about 0.3 e at most, in perchlorates, where our DFT code's match a calculation with all the electrons."}, "notes": ["Sites are numbered by element in the order of the structure's list, and are given only where an element's atoms differ by 0.05 e or more.", "A Bader charge is not an oxidation state: in a salt it's usually smaller, and in an alloy it also counts how the atoms share the space.", "Our own script averages the atoms' charges, and gives any maximum of the density on a bond between two like atoms of a non-metal or metalloid to those atoms.", "The values leave out spin–orbit coupling.", "The remaining notes are on the crystal's structure and ground state.", "r²SCAN+rVV10 puts Cu's and Ag's filled d levels too high, so such a compound's gap is typically 0.6 to 1.1 eV too narrow, and can close."], "values": {"mean_charges_e": {"Cs": 0.78, "Cu": 0.3, "Hf": 2.0, "Te": -0.93, "Se": -1.07}, "charges_of_unlike_sites_e": {"Se1": -0.97, "Se2": -1.18}, "mean_basin_volumes_Å3": {"Cs": 37.2, "Cu": 14.3, "Hf": 13.7, "Te": 40.5, "Se": 31.4}}, "structure": {"cell": {"a": 9.273, "b": 3.995, "c": 10.086, "beta": 115.24}, "sites": [["Cs", "2e", 0.226, 0.25, 0.2062], ["Cu", "2e", 0.4183, 0.25, 0.8963], ["Hf", "2e", 0.812, 0.25, 0.3403], ["Te", "2e", 0.397, 0.25, 0.6312], ["Se", "2e", 0.7124, 0.25, 0.0581], ["Se", "2e", 0.9835, 0.25, 0.641]], "relaxed_in": "r²SCAN+rVV10", "starting_structure": "a calculated one from the Open Quantum Materials Database"}, "ground_state": {"method": "r²SCAN+rVV10", "program": "our DFT code", "energy_above_hull_meV_per_atom": 7, "magnetic_order": "none"}, "run_times": {"this_property": ["Our DFT code, r²SCAN+rVV10 single point with Bader charges (12 atoms, 120 k-points): 22 s on 16 vCPUs (Intel Xeon)."]}}